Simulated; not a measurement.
{"formula": "Hf3Mo2Ag", "space_group": "P4/mmm", "property": "relaxed structure and formation energy", "method": {"name": "r²SCAN", "program": "dft", "known_error": "On alloys and other crystals with few anions or none in our tests, it missed measured formation enthalpies by 0.05 eV per atom and volumes by 1.5% on average. Its competing phases and elements may have used any of our builds. Put on one zero, their energies agreed within 0.13 meV per atom in nine of ten, but about one magnetic run in fifty ended in another state."}, "notes": ["A learned potential took the relaxation's first steps, and DFT finished it. No distortion of lower symmetry was looked for, except any that an order of spins or orbitals brings, so the crystal may be unstable against one.", "The values with spin–orbit coupling rest on a further run, with no atom moved. All the others leave it out.", "The hull is built from a list of measured and predicted phases of these elements, in the same method. Most of those were relaxed by a learned potential and then loosely by DFT, which in a few left the potential's cell as it was.", "In our tests the cohesive energies of 22 transition metals missed by 0.4 eV per atom on average, and a compound carries its elements' errors in proportion.", "The states at the Fermi level are averaged over about 0.1 eV.", "A label such as Hf1 counts that element's sites, in the structure's order.", "The formation energy is relative to hcp Hf, bcc Mo and fcc Ag.", "Our list of phases has no other structure of this formula, so none was compared."], "values": {"formation_energy_eV_per_atom": -0.048, "energy_above_hull_meV_per_atom": 87, "cohesive_energy_eV_per_atom": 5.58, "band_gap_eV": 0.0, "states_at_fermi_level_per_eV_per_atom": 0.82, "unenhanced_sommerfeld_coefficient_mJ_per_K2_per_mol_of_atoms": 1.93, "density_g_per_cm3": 12.35, "volume_Å3_per_atom": 18.72, "magnetic_order": "none", "formation_energy_with_spin_orbit_eV_per_atom": -0.05, "band_gap_with_spin_orbit_eV": 0.0, "states_at_fermi_level_with_spin_orbit_per_eV_per_atom": 0.84, "dimensions_of_bonding": 3, "is_polar": false, "nearest_neighbours_Å": {"Hf–Mo": 2.8, "Hf–Ag": 3.0}, "neighbours": {"Hf1": "8 Mo at 2.91 Å and 6 Hf (2 at 3.16 and 4 at 3.35 Å)", "Hf2": "4 Mo at 2.80 Å, 4 Ag at 3.00 Å and 6 Hf (1 at 3.16, 4 at 3.35 and 1 at 3.67 Å)", "Mo": "8 Hf (4 at 2.80 and 4 at 2.91 Å), 1 Ag at 3.31 Å and 5 Mo (4 at 3.35 and 1 at 3.36 Å)", "Ag": "8 Hf at 3.00 Å, 2 Mo at 3.31 Å and 4 Ag at 3.35 Å"}, "lowest_mixture_of_other_formulas": [{"formula": "Hf2Ag", "space_group": "I4/mmm", "share_of_atoms": 0.5, "formation_energy_eV_per_atom": -0.105, "structure_is_from": "the Materials Project"}, {"formula": "HfMo2", "space_group": "Fd-3m", "share_of_atoms": 0.5, "formation_energy_eV_per_atom": -0.166, "structure_is_from": "the Materials Project"}], "energy_above_that_mixture_meV_per_atom": 87}, "structure": {"cell": {"a": 3.353, "c": 9.992}, "sites": [["Hf", "1a", 0, 0, 0], ["Hf", "2g", 0, 0, 0.3165], ["Mo", "2h", 0.5, 0.5, 0.1683], ["Ag", "1d", 0.5, 0.5, 0.5]], "relaxed_in": "r²SCAN", "before_relaxation": {"source": "a calculated one from the Alexandria database", "space_group": "P4/mmm", "cell": {"a": 3.365, "c": 10.056}, "sites": [["Hf", "1a", 0, 0, 0], ["Hf", "2g", 0, 0, 0.3153], ["Mo", "2h", 0.5, 0.5, 0.1679], ["Ag", "1d", 0.5, 0.5, 0.5]]}}, "notes_on_the_results": {"notes": ["No lower state came from starting with parallel or opposed spins. The first, coarse run had moments, which died in the relaxation."]}, "run_times": {"relaxation_and_ground_state": ["The learned potential PET-MAD, first guess at the structure, which DFT may not use (6 atoms): 15 s on 4 vCPUs (AMD EPYC).", "r²SCAN single point, 11 runs: from 11 s (6 atoms, 288 k-points, spin-polarised, light settings) to 36 s (12 atoms, 144 k-points, spin-polarised, light settings) on 4 vCPUs, summing to 3.8 min.", "r²SCAN relaxation, 2 runs (6 atoms, 324 k-points, spin-polarised, 4 steps): 11 s each on 16 vCPUs (AMD EPYC).", "r²SCAN single point with band energies (6 atoms, 392 k-points, bands at 196 k-points): 16 s on 4 vCPUs (AMD EPYC).", "r²SCAN single point with density of states (6 atoms, 144 k-points, 1,152-point k-mesh for the density of states): 19 s on 4 vCPUs (Intel Xeon).", "r²SCAN+SOC single point with density of states (6 atoms, 144 k-points, 1,152-point k-mesh for the density of states): 13 s on 16 vCPUs (AMD EPYC).", "Together these used 28 vCPU-minutes."]}}